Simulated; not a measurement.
{"material": "amorphous Si₀.₉La₀.₁O₁.₄₂N₀.₃₅ on GaAs", "family": "amorphous insulators on silicon, germanium and other cubic channels", "design": {"channel": "GaAs", "host": "Si", "guest": "La", "share": 0.1, "nitrogen": 0.2}, "what": "one cell of amorphous Si₀.₉La₀.₁O₁.₄₂N₀.₃₅", "formula": "La4N14O57Si36", "method": "Quenched from the melt with the learned potential PET-MAD, which also gave the vibrations, and relaxed with its cell in r²SCAN (our DFT code). The gap with vibrations is from one snapshot, so its difference from the gap at rest is noisy. A gap is at Γ. It passes over one filled level for every 20 anions, and up to as many empty ones that are spread over fewer than ten atoms. The optical permittivity is from r²SCAN in VASP.", "check_against_measurements": {"summary": "This method failed its check, against internal photoemission from one group on 12 channels and photoemission from seven groups on silicon. Between channels, a change in the insulator's conduction edge over the channel's valence edge was 0.68 eV off (root mean square), where 0.5 was allowed and predicting no change gives 0.70. A change of insulator was 0.69 eV off for electrons, against 0.64, and 0.87 for holes, against 0.92. Without silica, both were about twice as far off as predicting no change. Against internal photoemission, the conduction edges of insulators other than silica lay 0.5 eV too low on silicon, on average, and 0.5 eV too high on germanium. Barriers for holes were 0.7 eV too high on average, and Al₂O₃'s and HfO₂'s on silicon 0.9 to 2.3 eV too high. Nine of the alloy channels weren't compared, SiGe among them. The channel's gap, which the barrier for electrons subtracts, is unchecked, as are the density, the permittivity and the bonds.", "properties": {}}, "caveats": ["By our own rule, a cell is partly crystallised if its cations' strongest Bragg peak is over half a perfect crystal's. Glassy ones have 0.15 to 0.4 of it, and some lie between.", "The hybrid's gaps of these glasses can miss those of real films by about 2 eV either way. Silica's is 9.9 eV against a measured 8.9 (Afanas'ev and Stesmans, 2000)."], "quench_ps": 13.8, "partly_crystallised": false, "density_g_cm3": 2.827, "optical_permittivity_zz": 2.618, "gap_ev": {"r2scan": 4.4, "hse06": 5.41, "dielectric_dependent_pbe0": 7.415, "dielectric_dependent_pbe0_with_vibrations": 7.312}, "cations": {"La": {"anions_around": 6.75, "median_bond_angstrom": 2.478}, "Si": {"anions_around": 3.972, "median_bond_angstrom": 1.642}}, "largest_force_left_ev_angstrom": 0.047, "structure_from_learned_potential": {"lattice_angstrom": [[11.623, 0.0, 0.0], [0.0, 11.623, 0.0], [0.0, 0.0, 11.623]], "sites_fractional": [["O", 0.1399, 0.6538, 0.1527], ["O", 0.0147, 0.1275, 0.8789], ["O", 0.8115, 0.8398, 0.8125], ["Si", 0.4213, 0.423, 0.448], ["O", 0.5356, 0.3654, 0.7164], ["Si", 0.4168, 0.5474, 0.9968], ["Si", 0.5535, 0.3649, 0.8562], ["O", 0.1148, 0.8639, 0.2349], ["Si", 0.3856, 0.9101, 0.0637], ["O", 0.3257, 0.5236, 0.102], ["O", 0.7123, 0.4928, 0.6495], ["O", 0.7019, 0.2702, 0.5768], ["N", 0.173, 0.0523, 0.7189], ["N", 0.3179, 0.7781, 0.2953], ["O", 0.3884, 0.5305, 0.3602], ["Si", 0.7074, 0.5548, 0.7823], ["Si", 0.4927, 0.9104, 0.7169], ["Si", 0.3734, 0.9313, 0.3111], ["O", 0.9465, 0.0094, 0.2701], ["Si", 0.5956, 0.739, 0.0709], ["O", 0.9867, 0.548, 0.3739], ["Si", 0.2837, 0.1867, 0.4238], ["Si", 0.6063, 0.2385, 0.4763], ["Si", 0.0755, 0.4096, 0.9703], ["O", 0.6572, 0.4558, 0.8706], ["N", 0.5583, 0.3808, 0.4794], ["O", 0.4993, 0.8362, 0.0957], ["O", 0.4501, 0.7225, 0.4732], ["Si", 0.3217, 0.7121, 0.7955], ["O", 0.8851, 0.8185, 0.5948], ["N", 0.9333, 0.2439, 0.3141], ["O", 0.7668, 0.1157, 0.1893], ["La", 0.3831, 0.2075, 0.0219], ["O", 0.9666, 0.1533, 0.0978], ["N", 0.2584, 0.1687, 0.5672], ["O", 0.6928, 0.7342, 0.1728], ["Si", 0.6812, 0.7954, 0.8293], ["N", 0.2679, 0.8186, 0.0588], ["Si", 0.0701, 0.3925, 0.6332], ["N", 0.0821, 0.2649, 0.7056], ["O", 0.9915, 0.7033, 0.752], ["La", 0.8643, 0.4467, 0.2274], ["N", 0.6406, 0.6778, 0.7653], ["N", 0.2011, 0.438, 0.6941], ["O", 0.1881, 0.4602, 0.2988], ["Si", 0.6564, 0.2047, 0.2141], ["Si", 0.2127, 0.7692, 0.1873], ["Si", 0.9034, 0.1373, 0.2218], ["La", 0.8605, 0.66, 0.4922], ["O", 0.5515, 0.8804, 0.5939], ["O", 0.2928, 0.6551, 0.674], ["O", 0.3152, 0.2242, 0.7835], ["Si", 0.5485, 0.8226, 0.469], ["O", 0.6048, 0.919, 0.8013], ["Si", 0.9312, 0.1925, 0.9678], ["Si", 0.1063, 0.488, 0.408], ["O", 0.178, 0.5658, 0.5031], ["O", 0.5547, 0.2337, 0.8992], ["O", 0.3575, 0.981, 0.1819], ["O", 0.4489, 0.4199, 0.9405], ["O", 0.4181, 0.0284, 0.7105], ["O", 0.801, 0.165, 0.9377], ["O", 0.2053, 0.7728, 0.8382], ["O", 0.414, 0.8116, 0.7711], ["Si", 0.081, 0.0191, 0.8264], ["Si", 0.206, 0.3162, 0.7747], ["O", 0.5249, 0.1333, 0.532], ["O", 0.9607, 0.3313, 0.9616], ["N", 0.0537, 0.5475, 0.9233], ["O", 0.3564, 0.3067, 0.4064], ["O", 0.0224, 0.1389, 0.5193], ["Si", 0.0356, 0.6373, 0.0503], ["O", 0.7464, 0.5794, 0.3333], ["Si", 0.9891, 0.8827, 0.2844], ["Si", 0.6276, 0.3881, 0.6125], ["O", 0.5307, 0.6181, 0.0396], ["O", 0.3615, 0.6205, 0.8919], ["Si", 0.1182, 0.15, 0.6202], ["O", 0.4141, 0.0063, 0.9697], ["O", 0.1615, 0.1987, 0.3579], ["O", 0.3822, 0.4785, 0.5687], ["O", 0.1853, 0.3425, 0.9112], ["Si", 0.2378, 0.4304, 0.1705], ["O", 0.7024, 0.3336, 0.205], ["N", 0.6037, 0.1675, 0.3475], ["Si", 0.0362, 0.2365, 0.4138], ["N", 0.3581, 0.0679, 0.3778], ["Si", 0.41, 0.6686, 0.3499], ["O", 0.1121, 0.4233, 0.1037], ["O", 0.6703, 0.7975, 0.9697], ["O", 0.5596, 0.1617, 0.1216], ["O", 0.9976, 0.9299, 0.7645], ["O", 0.1446, 0.965, 0.9376], ["Si", 0.2653, 0.5369, 0.6109], ["Si", 0.3081, 0.1101, 0.6938], ["Si", 0.9708, 0.5751, 0.8011], ["Si", 0.5042, 0.0711, 0.4057], ["O", 0.0433, 0.7691, 0.9974], ["La", 0.6485, 0.0617, 0.967], ["O", 0.9222, 0.5947, 0.1112], ["O", 0.9813, 0.4898, 0.6848], ["O", 0.5263, 0.6649, 0.2742], ["O", 0.8374, 0.564, 0.8327], ["O", 0.6682, 0.7627, 0.4197], ["Si", 0.6622, 0.6819, 0.2987], ["Si", 0.1633, 0.8295, 0.9564], ["O", 0.303, 0.3105, 0.1605], ["N", 0.0649, 0.3671, 0.4874], ["Si", 0.9198, 0.823, 0.727], ["N", 0.5111, 0.9249, 0.3704], ["O", 0.9196, 0.7889, 0.3454]]}, "structure_after_r2scan": {"lattice_angstrom": [[11.806, -0.05, -0.205], [-0.05, 11.361, -0.033], [-0.205, -0.033, 11.718]], "sites_fractional": [["O", 0.141, 0.6531, 0.1461], ["O", 0.016, 0.1315, 0.8746], ["O", 0.8111, 0.8381, 0.8343], ["Si", 0.4193, 0.4209, 0.4512], ["O", 0.5346, 0.3653, 0.72], ["Si", 0.4184, 0.5481, 0.9986], ["Si", 0.5538, 0.3629, 0.8592], ["O", 0.1211, 0.8658, 0.2333], ["Si", 0.3863, 0.9099, 0.0665], ["O", 0.3299, 0.524, 0.1016], ["O", 0.706, 0.4984, 0.658], ["O", 0.7007, 0.2736, 0.583], ["N", 0.1676, 0.047, 0.7141], ["N", 0.3224, 0.7758, 0.2914], ["O", 0.3863, 0.5257, 0.3597], ["Si", 0.7076, 0.5523, 0.7929], ["Si", 0.4942, 0.9104, 0.7194], ["Si", 0.3766, 0.9287, 0.3089], ["O", 0.9451, 0.0058, 0.2589], ["Si", 0.5945, 0.7436, 0.0792], ["O", 0.991, 0.5502, 0.3653], ["Si", 0.2813, 0.1806, 0.4227], ["Si", 0.6072, 0.2402, 0.48], ["Si", 0.0774, 0.4087, 0.9639], ["O", 0.6634, 0.447, 0.8783], ["N", 0.5554, 0.3832, 0.4853], ["O", 0.4958, 0.8346, 0.1077], ["O", 0.4531, 0.719, 0.4728], ["Si", 0.3233, 0.7133, 0.7961], ["O", 0.8464, 0.8177, 0.6099], ["N", 0.9364, 0.2462, 0.3042], ["O", 0.764, 0.1175, 0.1862], ["La", 0.3843, 0.2067, 0.022], ["O", 0.9589, 0.1498, 0.0898], ["N", 0.2531, 0.1586, 0.5627], ["O", 0.6901, 0.7378, 0.1835], ["Si", 0.6795, 0.7984, 0.8448], ["N", 0.268, 0.8196, 0.0577], ["Si", 0.0694, 0.3929, 0.6248], ["N", 0.0805, 0.2622, 0.6955], ["O", 0.9808, 0.7059, 0.7455], ["La", 0.8632, 0.4533, 0.2213], ["N", 0.6361, 0.6746, 0.7905], ["N", 0.1987, 0.4394, 0.6886], ["O", 0.1882, 0.4609, 0.2932], ["Si", 0.6555, 0.2063, 0.219], ["Si", 0.2148, 0.7696, 0.1835], ["Si", 0.9017, 0.1368, 0.2132], ["La", 0.8728, 0.6635, 0.4978], ["O", 0.5499, 0.8791, 0.5985], ["O", 0.2953, 0.658, 0.6728], ["O", 0.3103, 0.2225, 0.7797], ["Si", 0.5501, 0.822, 0.4733], ["O", 0.6066, 0.923, 0.8046], ["Si", 0.9294, 0.1916, 0.9595], ["Si", 0.1092, 0.4895, 0.4005], ["O", 0.1807, 0.5695, 0.4974], ["O", 0.551, 0.229, 0.901], ["O", 0.3607, 0.9847, 0.182], ["O", 0.452, 0.42, 0.9405], ["O", 0.4142, 0.0263, 0.7087], ["O", 0.8008, 0.1632, 0.9258], ["O", 0.2085, 0.775, 0.8344], ["O", 0.419, 0.811, 0.7769], ["Si", 0.0775, 0.0202, 0.8207], ["Si", 0.2025, 0.3152, 0.7692], ["O", 0.527, 0.133, 0.5324], ["O", 0.9611, 0.3327, 0.9566], ["N", 0.0555, 0.5485, 0.9159], ["O", 0.3546, 0.302, 0.4093], ["O", 0.0217, 0.1336, 0.5075], ["Si", 0.0374, 0.6386, 0.0419], ["O", 0.7539, 0.5832, 0.3398], ["Si", 0.0039, 0.8878, 0.2912], ["Si", 0.624, 0.3905, 0.6191], ["O", 0.5333, 0.6188, 0.0426], ["O", 0.3603, 0.6205, 0.894], ["Si", 0.1151, 0.1443, 0.612], ["O", 0.4152, 0.0034, 0.9708], ["O", 0.1604, 0.1922, 0.3532], ["O", 0.3791, 0.4772, 0.5691], ["O", 0.1829, 0.3408, 0.9042], ["Si", 0.2403, 0.4301, 0.1679], ["O", 0.7012, 0.3382, 0.2108], ["N", 0.6051, 0.169, 0.3509], ["Si", 0.0386, 0.2343, 0.4049], ["N", 0.3592, 0.0638, 0.3794], ["Si", 0.4132, 0.665, 0.3487], ["O", 0.1181, 0.4232, 0.0957], ["O", 0.6641, 0.8143, 0.9837], ["O", 0.5589, 0.1633, 0.1247], ["O", 0.9859, 0.9351, 0.7594], ["O", 0.1461, 0.9686, 0.9309], ["Si", 0.2652, 0.538, 0.6077], ["Si", 0.3023, 0.1044, 0.6914], ["Si", 0.969, 0.5739, 0.7952], ["Si", 0.5045, 0.0713, 0.4065], ["O", 0.0473, 0.772, 0.9888], ["La", 0.6511, 0.0635, 0.974], ["O", 0.9252, 0.5986, 0.1005], ["O", 0.981, 0.4911, 0.6757], ["O", 0.5295, 0.6553, 0.28], ["O", 0.8409, 0.5568, 0.8312], ["O", 0.6683, 0.7624, 0.4277], ["Si", 0.6625, 0.6815, 0.3072], ["Si", 0.1665, 0.8309, 0.9516], ["O", 0.3032, 0.3073, 0.16], ["N", 0.0687, 0.3671, 0.4799], ["Si", 0.9025, 0.8257, 0.735], ["N", 0.5129, 0.923, 0.3721], ["O", 0.9529, 0.8024, 0.3767]]}, "run_times": ["r²SCAN and HSE06 on the channel's crystal in our DFT code (8 atoms): 46 s on 16 vCPUs (Intel Xeon).", "melt, quench and vibrations of the glass with PET-MAD, 6 runs (111 atoms): 949 to 2,438 s each on 4 vCPUs (AMD EPYC, Intel Xeon).", "r²SCAN relaxation of the glass in our DFT code, 6 runs (111 atoms): 104 to 341 s each on 16 vCPUs (AMD EPYC, Intel Xeon).", "levels of the glass in our DFT code, once with HSE06 and twice with dielectric-dependent PBE0, 6 runs (111 atoms): 205 to 1,278 s each on 16 vCPUs (AMD EPYC, Intel Xeon).", "melt and quench of the insulator on the channel with PET-MAD, 10 runs (246 atoms): 539 to 1,378 s each on 16 vCPUs (AMD EPYC, Intel Xeon).", "r²SCAN relaxation of the stack in our DFT code, 10 runs (246 atoms): 223 to 538 s each on 16 vCPUs (AMD EPYC, Intel Xeon)."]}